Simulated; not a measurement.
{"film": "amorphous In–Ga–Zn oxide (In:Ga:Zn = 1:1:4)", "defect": "an oxygen vacancy", "method": "Plane-wave PAW DFT in VASP 6.6.1, with the potentials In_d, Ga_d_GW, Zn, O and H, at 450 eV, in a periodic amorphous cell of about 72 metal atoms, made self-consistent at the one k-point (¼, ¼, ¼). Each run begins with a rough one in PBEsol, which in a charged cell gives a BRMIX warning, as it starts from neutral atoms. Every run is a single point at a structure that r²SCAN relaxed in our DFT code, in a cell that a learned potential had quenched. A defect's structure is a minimum from a search about one site. It needn't be the lowest there, nor its charge the stable one. The cell has one defect for about 100 O, and a uniform background cancels any charge. Its O are matched to the perfect film's by the least movement, which also names any vacant site, and a distance from the defect is from the nearest of that site and its H. r²SCAN and LAK are meta-GGAs, and HSE06 is a screened hybrid. A quadrupole coupling, as NMR sees it, is C_Q = eQV_zz/h, where V_zz is the largest principal value in size of the electric field gradient at the nucleus, with the atoms at rest and no spin. η is that tensor's asymmetry, from 0 to 1, and near 1 the sign of C_Q means little. Q is 2.85783 for ²H, −25.58 for ¹⁷O, 772 for ¹¹⁵In, 107 for ⁷¹Ga and 122 for ⁶⁷Zn, in mb (Pyykkö, Mol. Phys. 116, 1328, 2018), the last good to 8%. The cores are frozen, so their polarisation is left out. The atoms described are any H, any hydroxyl's O, the nearest metal to any H on metal and, where electrons are trapped, the nearby metal or pair of metals whose spheres gain most s electrons in r²SCAN. Beside an H, those must also match the metals that hold the electrons in our DFT code. If that leaves no O or no metal, the most changed one is added, which is that within 4 Å whose 1s level the defect moves most, up or down. In, Ga and Zn count as bonded to O within 2.65, 2.35 and 2.5 Å, and to H within 2.45, 2.2 and 2.25, and H to O within 1.3.", "film's_making": "The film is modelled by 6 cubic, periodic and stoichiometric cells of 156 atoms, with no surface and no hydrogen of their own. A learned potential cooled each from a melt, at 10 K/ps from 1,900 to 700 K, at no pressure. 2 more of this film's cells were dropped for beginning to crystallise. r²SCAN relaxed the cells to zero pressure, though a cube keeps a shear stress of about 1 GPa, and aged them: it put a vacancy (neutral, and +2) or a proton at each O, or a hydride beside each metal atom, relaxed, undid that and relaxed again, and kept any form that was over 0.04 eV lower with no O–O or metal–metal bond. A wider search can still find lower ones. A sputtered or ALD film isn't made so, and its structure may differ.", "known_errors": "Against PySCF's r²SCAN with all electrons in 11 small molecules, the gradients at In, Ga and Zn were on average 10 to 12% too small with the usual potentials, and 2 to 4% with semicore ones, which free the next s and p shells. With either they were about 4% too small at O, and 3% too large at H. In four cells of amorphous InGaZnO₄, semicore potentials raised In's by 10%, Ga's by 9% and Zn's by 4%. No value here is corrected for that. In five defects' cells with the usual potentials, a cutoff of 600 eV or four k-points moved an element's in r²SCAN by under 1% on average. No larger cell was tried, and no second code has repeated a film.", "lab_check": "Against seven measured couplings of Zn, Ga and O in crystalline oxides and hydroxides, r²SCAN's median miss was 20%, which misses our bar of 15%, LAK's 20% and HSE06's 18%. r²SCAN's were 20 to 26% too small at three Ga, 43% at the one Zn, and up to 17% too large at three O. With semicore potentials, which we tried afterwards, its median miss was 18%. We found none at In or H, or in a film.", "series": "Quadrupole couplings: oxygen vacancies in amorphous In–Ga–Zn oxide (In:Ga:Zn = 1:1:4)", "cell": {"name": "cell 3, site 83", "atoms_with_no_defect": "In12 Ga12 Zn48 O84", "side_Å": 12.46, "film's_density_g/cm³": 5.7}, "charge": "0", "metals_about_the_vacant_site_in_the_perfect_film": "InGaZn", "atoms_within_4_Å_of_the_defect_or_described_below,_by_their_numbers_in_this_cell,_xyz_in_Å": "the vacant site: 0.00 0.00 0.00; Ga 15: 0.99 1.05 -0.04; Zn 34: 0.32 -1.48 -0.03; O 90: -1.28 2.01 -0.15; O 100: 0.28 -1.35 -1.97; In 2: -2.73 0.44 0.14; O 122: -2.13 -0.60 1.89; O 114: 0.98 2.08 -1.82; O 87: 2.98 0.74 -0.12; O 135: 1.34 2.64 1.18; O 154: -2.67 -0.33 -1.84; O 125: -1.36 -2.99 0.04; O 98: 1.40 -2.78 1.06; Ga 16: -0.82 2.64 -1.83; Zn 53: -0.53 -0.47 3.43; Zn 28: -1.31 -1.21 -3.15; O 120: -0.31 1.40 3.45; Zn 37: 0.53 0.91 -3.70; Zn 47: -1.18 3.57 1.03; In 9: 2.07 -1.70 -2.85; Zn 60: -2.59 -2.47 1.63; O 136: 2.47 0.92 2.94; O 137: -1.40 1.63 -3.33; Ga 14: 1.20 2.28 3.02", "about_this_form": ["In r²SCAN this form's highest filled level lies 0.3 to 0.7 eV under the conduction edge. "], "nuclei": [{"nucleus": "¹⁷O of atom 137", "is": "the most changed O within 4 Å", "neighbours_(and_how_many_O_each_metal_has)": "Ga at 1.90 Å (4 O), Zn at 2.02 Å (5 O), Zn at 2.07 Å (4 O), Zn at 2.10 Å (5 O)", "from_the_defect_Å": 3.96, "in_the_perfect_film": "Ga at 1.87 Å (4 O), Zn at 2.01 Å (5 O), Zn at 2.02 Å (4 O), Zn at 2.09 Å (4 O)", "moved_from_there_Å": 0.09, "in_the_perfect_film_in_r²SCAN": {"C_Q_MHz": 1.89, "η": 0.44}, "C_Q_MHz": {"r²SCAN": 2.03, "LAK": 2.0, "HSE06": 2.06}, "η": {"r²SCAN": 0.68, "LAK": 0.67, "HSE06": 0.7}}, {"nucleus": "⁷¹Ga of atom 15", "is": "a metal with a share of the trapped electrons", "neighbours": "O at 2.01, 2.03 and 2.05 Å; nearest metal Zn at 2.62 Å", "from_the_defect_Å": 1.45, "in_the_perfect_film": "O at 1.82, 1.85, 1.91 and 1.92 Å; nearest metal Zn at 2.96 Å", "moved_from_there_Å": 0.41, "s_electrons_gained_in_r²SCAN": 0.16, "in_the_perfect_film_in_r²SCAN": {"C_Q_MHz": -16.4, "η": 0.67}, "C_Q_MHz": {"r²SCAN": -20.4, "LAK": -22.1, "HSE06": -21.7}, "η": {"r²SCAN": 0.38, "LAK": 0.34, "HSE06": 0.35}}, {"nucleus": "⁶⁷Zn of atom 34", "is": "a metal with a share of the trapped electrons", "neighbours": "O at 1.94, 2.02 and 2.26 Å; nearest metal Ga at 2.62 Å", "from_the_defect_Å": 1.51, "in_the_perfect_film": "O at 1.94, 1.95, 1.96 and 2.09 Å; nearest metal In at 3.28 Å", "moved_from_there_Å": 0.47, "s_electrons_gained_in_r²SCAN": 0.05, "in_the_perfect_film_in_r²SCAN": {"C_Q_MHz": 21.5, "η": 0.39}, "C_Q_MHz": {"r²SCAN": 24.3, "LAK": 25.4, "HSE06": 25.7}, "η": {"r²SCAN": 0.76, "LAK": 0.68, "HSE06": 0.69}}], "other_atoms_within_4_Å": {"columns": "the atom (and its neighbours), its distance from the defect in Å, C_Q in MHz in the perfect film in r²SCAN, the same here in r²SCAN, LAK and HSE06, and η here in r²SCAN", "rows": ["O 90 (InGaZn) 2.38 5.19 3.52 3.44 3.79 0.77", "O 100 (InZn2, was InZn3) 2.40 -2.16 4.72 4.37 4.95 0.39", "In 2 (5 O) 2.77 -105 -104 -104 -111 0.39", "O 122 (InZn3) 2.91 -2.84 -3.29 -3.15 -3.51 0.31", "O 114 (Ga2Zn2, was Ga2Zn) 2.93 4.14 3.28 3.07 3.40 0.72", "O 87 (GaZn3, was GaZn2) 3.07 3.89 2.14 1.96 2.28 0.25", "O 135 (Ga3) 3.19 5.37 4.84 4.68 4.95 0.20", "O 154 (InZn3) 3.26 2.27 -2.74 -2.58 -2.91 0.76", "O 125 (InGaZn2) 3.28 -3.14 -3.55 -3.49 -3.60 0.32", "O 98 (InGaZn2, was GaZn2) 3.29 3.52 -3.13 -3.00 -3.28 0.53", "Ga 16 (4 O) 3.31 -17.3 -20.5 -20.6 -21.6 0.27", "Zn 53 (4 O) 3.50 -15.9 -17.1 17.4 -17.5 1.00", "Zn 28 (4 O, was 5 O) 3.62 -16.6 -8.6 -8.6 -8.7 0.47", "O 120 (GaZn2) 3.73 4.30 4.38 4.02 4.59 0.50", "Zn 37 (5 O, was 4 O) 3.84 19.6 15.0 15.6 15.2 0.61", "Zn 47 (4 O) 3.90 -21.2 -15.5 -15.8 -16.2 0.83", "In 9 (5 O) 3.91 -203 141 139 -151 0.95", "Zn 60 (4 O) 3.93 13.4 14.6 14.9 14.8 0.88", "O 136 (InGaZn) 3.94 5.32 5.13 4.81 5.34 0.75", "Ga 14 (4 O) 3.97 11.0 13.0 13.2 13.5 0.78"]}, "run_times": ["r²SCAN ground state, with core levels and field gradients, in VASP, 2 runs (155 to 156 atoms): 368 to 456 s each on 16 vCPUs (AMD EPYC).", "LAK ground state, with core levels and field gradients, in VASP (155 atoms): 615 s on 16 vCPUs (Intel Xeon).", "HSE06 ground state, with core levels and field gradients, in VASP (155 atoms): 2,552 s on 16 vCPUs (Intel Xeon)."]}